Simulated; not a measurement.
{"material": "amorphous Ta₇₅Ba₁₃Ge₁₂ oxide", "family": "optical oxide films and glasses", "design": {"base": "Ta", "second": "Ba", "second_percent": 13, "third": "Ge", "third_percent": 12, "fourth": null, "fourth_percent": 0}, "nominal_atomic_percent": {"Ba": 4.01, "Ge": 3.7, "O": 69.18, "Ta": 23.11}, "method": "One cell of this glass, which learned potentials quenched from the melt and DFT then relaxed. One cell's values scatter about the glass's. Springs kept the hot anions from pairing. So fast a quench leaves more disorder than a real glass has, and the composition may really crystallise or unmix. VASP then calculated the cells in r²SCAN+rVV10 at one k-point, without spin. A learned potential proposes how the ions follow a strain or a field, and directions in which it slides are pinned. That can leave one cell's modulus a fifth too high. The moduli are Voigt's averages, an upper bound. Neighbours are counted within 1.32 times the cation's usual distance to its three nearest anions, and their means are over the cations. The mean bond length averages each kind of bond's median. The formation energy is from the elements' crystals and molecules, with no correction. The electrons' responses are plain r²SCAN's. The spectrum is of independent electrons on a finer mesh, with the empty bands raised by HSE06's shift. Tauc's line is fitted where α is 30,000 to 200,000 per cm, and no gap is given where it ends well below the cells' lowest transitions. The index is at 633 nm, from ε∞ in a finite field, with that spectrum's dispersion.", "check_against_measurements": {"summary": "Against measurements on dense films and bulk glasses of oxides and oxynitrides, this method's mean error, and its root-mean-square error in a change, were: density 1% low and 5% (45 cases); Young's modulus 18% low and 21% (29 cases); index 1% high and 3% (34 cases); dielectric constant κ 3% low and 37% (76 cases); Tauc gap 13% low and 23% (31 cases, and 1 with no value). Over amorphous materials of all sorts, they were 1% high and 2% for 50 bond lengths, and 1% high and 13% for 53 coordination numbers. No formation energy or thermal conductivity was compared.", "properties": {"density": {"bar": "met", "least_change_taken_as_resolved": "12%"}, "Young's modulus": {"bar": "missed, with an error in a change of 21% (23% among films), against a bar of 11% and 64% for predicting no change", "least_change_taken_as_resolved": "26%"}, "refractive index": {"bar": "missed, with an error in a change of 4.1% among films, against a bar of 3.5% and 19% for predicting no change", "least_change_taken_as_resolved": "7%"}, "dielectric constant κ": {"bar": "missed, with an error in a change of 37% (45% among films), against a bar of 15% and 90% for predicting no change", "least_change_taken_as_resolved": "57%"}, "Tauc gap": {"bar": "missed, with an error in a change of 23%, against a bar of 9% and 39% for predicting no change", "least_change_taken_as_resolved": "26%"}, "mean bond length": {"bar": "missed, with an error in a change of 2.7% among films, against a bar of 2% and 22% for predicting no change", "least_change_taken_as_resolved": "4%"}, "mean coordination number": {"bar": "missed, with an error in a change of 13% (15% among films), against a bar of 10% and 69% for predicting no change", "least_change_taken_as_resolved": "17%"}}}, "atoms_in_the_cell": {"Ba": 4, "Ge": 4, "O": 67, "Ta": 22}, "density_g_per_cm3": 7.178, "youngs_modulus_gpa": 80.764, "mean_coordination": 6.0, "mean_bond_length_angstrom": 2.111, "formation_energy_ev_per_atom": -2.938, "static_dielectric_constant": 17.455, "refractive_index": 2.04, "tauc_gap_ev": 4.62, "bulk_modulus_gpa": 64.63, "shear_modulus_gpa": 31.262, "electronic_dielectric_constant": 4.009, "hse06_gap_between_levels_at_gamma_ev": 4.622, "failures": [], "structure_from_the_learned_potential": {"cubic_cell_side_angstrom": 11.165, "positions_angstrom": {"Ba": [[2.405, 4.433, 6.576], [8.562, 1.537, 3.156], [4.106, 0.155, 8.506], [8.938, 8.758, 10.05]], "Ge": [[5.634, 3.182, 0.425], [1.482, 8.875, 0.097], [0.829, 1.902, 8.934], [8.282, 4.842, 10.576]], "O": [[4.727, 5.905, 0.613], [0.713, 3.629, 8.701], [4.349, 3.541, 1.632], [0.375, 5.856, 4.456], [9.549, 5.059, 0.859], [4.503, 10.514, 1.343], [6.885, 4.502, 0.629], [5.067, 5.493, 8.032], [1.994, 1.425, 10.205], [1.063, 8.571, 3.453], [8.833, 5.399, 6.719], [2.591, 1.548, 1.965], [0.286, 6.016, 7.439], [9.514, 9.707, 3.28], [7.666, 6.599, 10.95], [2.349, 3.958, 2.902], [2.008, 8.774, 7.205], [4.85, 8.756, 6.861], [10.794, 3.908, 6.047], [7.455, 7.562, 8.233], [3.892, 9.203, 4.003], [4.175, 2.665, 7.652], [1.587, 10.471, 1.076], [7.879, 7.568, 2.263], [8.576, 3.01, 10.535], [3.048, 10.739, 5.965], [0.001, 10.861, 6.331], [4.963, 4.001, 10.015], [4.754, 3.644, 4.41], [8.637, 8.831, 5.799], [6.554, 9.194, 4.093], [8.672, 10.958, 8.265], [10.759, 0.631, 1.744], [8.074, 4.009, 4.423], [9.666, 5.375, 9.48], [11.031, 8.837, 1.049], [2.364, 2.158, 4.848], [0.635, 7.977, 9.991], [2.784, 7.96, 0.845], [6.24, 5.543, 2.976], [4.709, 0.828, 3.647], [5.529, 8.176, 1.408], [10.452, 8.681, 7.797], [3.423, 6.435, 2.917], [2.6, 6.397, 8.629], [5.689, 10.099, 10.319], [8.008, 0.33, 10.801], [10.301, 3.859, 3.283], [8.657, 0.432, 5.469], [2.699, 6.995, 5.341], [6.834, 1.881, 8.598], [6.904, 10.759, 2.154], [5.161, 1.606, 10.735], [6.399, 6.341, 5.622], [2.831, 9.649, 10.184], [0.996, 11.116, 3.918], [4.8, 7.565, 9.889], [0.469, 3.016, 0.775], [9.047, 6.674, 4.35], [2.581, 5.048, 10.891], [7.302, 4.731, 8.947], [6.568, 2.026, 1.476], [9.383, 2.783, 8.008], [10.624, 1.112, 9.682], [1.577, 1.434, 7.424], [6.429, 3.933, 6.536], [1.132, 5.936, 1.863]], "Ta": [[6.344, 4.72, 4.669], [8.661, 1.565, 9.33], [1.729, 6.874, 3.68], [5.2, 10.243, 3.108], [5.734, 3.379, 8.234], [3.17, 5.172, 1.505], [3.426, 8.763, 5.859], [4.005, 5.857, 9.695], [6.557, 6.534, 1.333], [10.259, 4.486, 7.94], [3.557, 2.511, 3.406], [0.064, 10.045, 2.532], [1.253, 1.209, 0.799], [1.534, 0.553, 5.64], [9.341, 10.385, 6.605], [4.372, 8.91, 11.154], [8.255, 8.413, 3.953], [7.035, 6.036, 7.485], [6.314, 0.313, 0.47], [11.032, 4.495, 1.705], [0.805, 7.695, 8.13], [9.77, 4.995, 4.887]]}}, "structure_relaxed_by_dft": {"cubic_cell_side_angstrom": 11.088, "positions_angstrom": {"Ba": [[2.514, 4.378, 6.479], [8.418, 1.453, 3.238], [4.087, 0.05, 8.333], [8.937, 8.65, 10.069]], "Ge": [[5.621, 3.196, 0.461], [1.435, 8.814, 0.112], [0.95, 1.975, 8.868], [8.323, 4.821, 10.62]], "O": [[4.694, 5.941, 0.612], [0.885, 3.699, 8.587], [4.26, 3.523, 1.606], [0.186, 5.675, 3.944], [9.577, 5.042, 1.002], [4.444, 10.535, 1.224], [6.878, 4.481, 0.732], [5.036, 5.42, 7.99], [2.148, 1.513, 10.108], [1.026, 8.551, 3.413], [8.772, 5.273, 6.705], [2.444, 1.55, 1.874], [0.323, 6.02, 7.318], [9.418, 9.647, 3.334], [7.635, 6.544, 10.932], [2.172, 3.959, 2.783], [1.988, 8.855, 7.159], [4.783, 8.65, 6.736], [10.794, 3.927, 5.976], [7.441, 7.496, 8.209], [3.8, 9.038, 3.887], [4.172, 2.579, 7.701], [1.486, 10.439, 0.984], [7.819, 7.61, 2.222], [8.586, 3.001, 10.551], [3.043, 10.674, 5.792], [11.056, 10.74, 6.143], [4.964, 4.054, 9.999], [4.604, 3.636, 4.34], [8.541, 8.697, 5.826], [6.456, 9.101, 4.098], [8.847, 10.879, 8.357], [10.542, 0.621, 1.653], [7.914, 3.871, 4.442], [9.676, 5.338, 9.462], [10.905, 8.726, 1.057], [2.299, 2.185, 4.755], [0.615, 7.898, 9.931], [2.771, 7.951, 0.876], [6.204, 5.541, 3.002], [4.561, 0.763, 3.531], [5.417, 8.231, 1.541], [10.403, 8.633, 7.746], [3.401, 6.379, 2.926], [2.631, 6.498, 8.531], [5.691, 10.049, 10.203], [8.036, 0.342, 10.796], [10.112, 3.568, 3.34], [8.458, 0.379, 5.594], [2.465, 6.924, 5.311], [6.991, 1.857, 8.49], [6.836, 10.653, 2.125], [5.312, 1.695, 10.505], [6.27, 6.261, 5.644], [2.803, 9.553, 10.063], [0.981, 0.006, 3.789], [4.864, 7.562, 9.827], [0.452, 3.076, 0.848], [8.859, 6.53, 4.335], [2.593, 5.038, 10.727], [7.285, 4.68, 8.951], [6.427, 1.988, 1.548], [9.576, 2.71, 8.041], [10.767, 1.209, 9.881], [1.535, 1.369, 7.339], [6.331, 3.84, 6.532], [1.192, 6.002, 1.694]], "Ta": [[6.203, 4.639, 4.684], [8.714, 1.556, 9.338], [1.665, 6.843, 3.549], [5.134, 10.05, 2.988], [5.743, 3.294, 8.281], [3.088, 5.168, 1.454], [3.338, 8.679, 5.754], [4.016, 5.873, 9.626], [6.487, 6.524, 1.385], [10.277, 4.498, 7.894], [3.468, 2.409, 3.254], [11.081, 10.025, 2.476], [1.079, 1.259, 0.63], [1.51, 0.569, 5.526], [9.297, 10.249, 6.627], [4.328, 8.895, 11.071], [8.17, 8.323, 3.987], [7.005, 5.961, 7.477], [6.293, 0.323, 0.431], [11.032, 4.49, 1.957], [0.872, 7.667, 8.072], [9.611, 4.834, 4.815]]}}, "run_times": ["melt and quench on the learned potential PET-MAD-S 1.6, 6 runs (97 to 104 atoms): 4,329 to 4,687 s each on 4 vCPUs (Intel Xeon).", "r²SCAN+rVV10 relaxation in VASP, 6 runs (97 to 104 atoms): 1,184 to 5,778 s each on 16 vCPUs (AMD EPYC, Intel Xeon).", "r²SCAN response to a field in VASP, 4 runs (97 to 104 atoms): 1,395 to 4,440 s each on 16 vCPUs (AMD EPYC, Intel Xeon).", "r²SCAN response to a field in VASP (again, by damped steps, as the Born charges had missed their sum rule), 2 runs (101 to 104 atoms): 2,124 to 7,135 s each on 16 vCPUs (AMD EPYC, Intel Xeon).", "r²SCAN+rVV10 force constants in VASP, 4 runs (97 to 104 atoms): 925 to 2,345 s each on 16 vCPUs (AMD EPYC, Intel Xeon).", "r²SCAN+rVV10 elastic constants in VASP, 6 runs (97 to 104 atoms): 1,489 to 9,621 s each on 16 vCPUs (AMD EPYC, Intel Xeon).", "HSE06 levels in VASP, 4 runs (97 to 104 atoms): 309 to 709 s each on 16 vCPUs (AMD EPYC).", "r²SCAN optical spectrum in VASP, 4 runs (97 to 104 atoms): 791 to 2,397 s each on 16 vCPUs (AMD EPYC, Intel Xeon)."]}